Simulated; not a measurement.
{"formula": "Na3(HSO4)(SO4)", "space_group": "P2_1/c", "property": "effective masses", "method": {"name": "r²SCAN without spin–orbit coupling or phonons, as the bare bands' conductivity masses, averaged over each edge's carriers at 300 K", "program": "The DFT code and BoltzTraP2 26.3.1", "known_error": "We have no test on bands as narrow as its holes', whose masses depend strongly on the functional, and whose real carriers often hop as small polarons, while in our tests the electrons' masses of 12 semiconductors were 8% off HSE06's."}, "notes": ["A carrier's mass is the harmonic mean over directions.", "The distance to the next band is the least at one k-point, among the states within 0.1 eV of the edge.", "A density-of-states mass gives the effective density of states at 300 K, and can lie under the conductivity mass where a band isn't parabolic.", "Values are capped at 50 mₑ. A heavier mass is only rough, and the interpolation's noise can make it far too light.", "Coordinates of k are in the reciprocal axes of the conventional cell.", "The remaining notes are on the crystal's structure and ground state.", "The gap in r²SCAN is typically 20 to 30% too narrow, by our tests."], "structure": {"cell": {"a": 8.673, "b": 9.616, "c": 9.081, "beta": 108.7}, "sites": [["Na", "2a", 0, 0, 0], ["Na", "2d", 0.5, 0, 0.5], ["Na", "4e", 0.1129, 0.1556, 0.3715], ["Na", "4e", 0.2354, 0.0029, 0.7734], ["H", "4e", 0.3993, 0.7326, 0.3817], ["S", "4e", 0.1351, 0.679, 0.9043], ["S", "4e", 0.3593, 0.1922, 0.1424], ["O", "4e", 0.0361, 0.5923, 0.7734], ["O", "4e", 0.09, 0.673, 0.3733], ["O", "4e", 0.1125, 0.6326, 0.05], ["O", "4e", 0.2441, 0.1254, 0.006], ["O", "4e", 0.3108, 0.6626, 0.9187], ["O", "4e", 0.3402, 0.1426, 0.2869], ["O", "4e", 0.3474, 0.1555, 0.6268], ["O", "4e", 0.4668, 0.6496, 0.3534]], "relaxed_in": "r²SCAN", "starting_structure": "a measured one from the Crystallography Open Database"}, "values": {"electron_mass_mₑ": 0.57, "electron_masses_by_direction_mₑ": {"along a": 0.55, "along b": 0.57, "normal to the ab plane": 0.59}, "electron_density_of_states_mass_mₑ": 0.57, "effective_density_of_conduction_states_at_300_K_per_cm3": 1.1e+19, "conduction_bottom_at": "Γ", "distance_to_the_next_conduction_band_eV": 1.34, "hole_mass_mₑ": 23, "hole_masses_by_direction_mₑ": {"along b": 11, "at 5° from c": 30, "at 5° from the normal to the bc plane": "over 50"}, "hole_density_of_states_mass_mₑ": 15, "effective_density_of_valence_states_at_300_K_per_cm3": 1.5e+21, "valence_top_at": "zone-boundary point k = (0.5, 0, 0)", "distance_to_the_next_valence_band_eV": 0.0}, "ground_state": {"method": "r²SCAN", "program": "dft", "energy_above_hull_meV_per_atom": 0, "magnetic_order": "none"}, "notes_on_the_results": {"notes": ["The valence band comes within 0.02 eV of its top at Γ too.", "Holes, whose edge lies at the zone-boundary point k = (0.5, 0, 0): 11.1 mₑ along b, 30.0 at 5° from c and 200 at 5° from the normal to the bc plane, with a harmonic mean of 23.4. Their band comes within 0.02 eV of that edge at Γ, where the gap counts as direct. Their density-of-states mass, with all bands and valleys, is 15.5 mₑ. At the edge's own wavevector, the next band lies 0.08 eV lower. Among the states within 0.1 eV of the edge, that vertical distance falls to zero."]}, "run_times": {"this_property": ["r²SCAN single point with band energies, 6 runs (56 atoms, 16 k-points): from 11 s (bands at 1 k-point) to 3.2 min (bands at 320 k-points) on 16 vCPUs (AMD EPYC), summing to 8.4 min.", "BoltzTraP2, band interpolation and Boltzmann transport (56 atoms, 15 bands, 306 irreducible k-points): 4 s on 4 vCPUs (AMD EPYC).", "Together these used 2.2 vCPU-hours."]}}